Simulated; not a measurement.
{"formula": "ZnC", "space_group": "P-3m1", "property": "optical response and colour of a metal", "method": {"name": "r²SCAN+rVV10", "program": "dft", "known_error": "In our tests on 21 metals, its reflectance near 633 nm missed the measured one by 4 percentage points in the median, but by 19 to 28 in copper, TiN and AuAl₂, and in an earlier test by 38 in VN."}, "notes": ["The spectrum is that of independent particles, without local fields or spin–orbit coupling. The free electrons' damping isn't calculated, but taken as 0.1 eV. The transitions between bands are smeared by 0.1 eV, and their lifetimes, which would smooth peaks and dips, are left out.", "A reflectance is a flat surface's at normal incidence, and the colour is that of its mirror reflection in daylight. They and ε are means over polarisations. The film is free-standing and has that mean ε, and the sunlight is AM1.5G. The sphere is far smaller than the wavelength, and a value for a range is a mean over photon energy. The dip is the lowest clear local minimum from 390 to 750 nm, and its place is only rough.", "Local fields would change ε most for light polarised perpendicular to its layers.", "The lowest plasmon is taken as the first energy at which ε₁ rises through zero with an ε₂ under 2, or under 5 if that zero is sharp. The strongest peak of energy loss can lie far higher. Over 8 eV ε₁ often grazes zero, so the plasmon can be many eV wide, and another zero could have counted. Its energy hasn't been tested against measurement."], "values": {"unscreened_plasma_energy_of_free_electrons_eV": 6.0, "least_unscreened_plasma_energy_over_polarisations_eV": 1.49, "polarisation_of_plasmon_and_onset": "across c", "lowest_plasmon_eV": 8.69, "interband_onset_eV": 0.33, "reflectance_percent": {"450 nm": 40, "550 nm": 22, "633 nm": 49, "650 nm": 50}, "permittivity_at_633_nm": {"ε1": -0.6, "ε2": 6.6}, "dip_in_reflectance": {"wavelength_nm": 540, "reflectance_percent": 22}, "interband_ε2": {"0.5 eV": 13, "0.75 eV": 18, "1 eV": 7.6, "1.25 eV": 5.9, "1.5 eV": 4.9, "2 eV": 6.0, "3 eV": 14, "5 eV": 7.8}, "plasmonic_quality_−ε1/ε2_at_633_nm": 0.09, "colour_CIELAB": {"L*": 62, "a*": 24, "b*": -11, "C*": 27}, "sunlight_absorbed_by_an_opaque_piece_percent": 48, "daylight_through_a_10_nm_film_percent": 56, "width_of_hyperbolic_range_eV": 1.22, "absorption_of_a_small_sphere_in_water_um2_per_um3": {"400 to 700 nm": 15, "700 to 1350 nm": 4.2}, "mean_interband_ε2_from_800_to_2500_nm": 11}, "structure": {"cell": {"a": 2.478, "c": 9.581}, "sites": [["Zn", "2d", "1/3", "2/3", 0.1359], ["C", "2d", "1/3", "2/3", 0.5]], "relaxed_in": "r²SCAN+rVV10", "starting_structure": "a calculated one from the Alexandria database"}, "ground_state": {"method": "r²SCAN+rVV10", "program": "dft", "energy_above_hull_meV_per_atom": 85, "magnetic_order": "none"}, "notes_on_the_results": {"notes": ["The free electrons' plasma energy is 6.00 eV (7.3 across c and 1.5 along c). The plasmon is given for light polarised across c, where the crystal conducts best. That polarisation's ε₁ first rises through zero at 2.16 eV, but with an ε₂ of 5.2 that is too damped to count as a plasmon. The lowest zero that is sharp, or has little loss, is the plasmon at 8.69 eV.", "Up to 8 eV, the mean ε₂ of the transitions between bands has local peaks of 24 at 0.6 eV, 15 at 2.9 eV, 14 at 4.1 eV and 10 at 5.2 eV. For light polarised across c, the ε₂ of the transitions between bands first reaches 1 at 0.33 eV. A clear window, in which it stays under 1 just above the plasmon, is looked for only where the plasmon lies under 5 eV.", "At 633 nm, by axis, ε is −5.2 + 6.4i across c and 8.6 + 6.8i along c. Depending on the polarisation, it reflects 58% across c and 31% along c, a contrast of 27 points.", "Between 0.5 and 5 eV, a small sphere of it in water absorbs with its most prominent peak at 2.08 eV, where its cross-section for each volume is 31 μm² per μm³ and ε is −2.3 + 5.4i for the polarisation that absorbs most. By 5 eV that cross-section has risen further, to 75. The sphere's plasmon needs ε₁ near −3.5 and a small ε₂.", "From 0.57 eV to 1.79 eV the crystal is hyperbolic: ε₁ is negative for one polarisation and positive for another, and in both larger in size than ε₂. The loss matters least at 0.92 eV, where ε is −58 + 19i across c and 5.9 + 1.2i along c. Its lower end is set by the positive ε₁, and just beyond it ε is 1.9 + 2.0i along c. Its upper end is set by the negative ε₁, and just beyond it ε is −7.6 + 7.6i across c. The next widest such range is from 4.54 to 4.91 eV."]}, "run_times": {"this_property": ["r²SCAN+rVV10 single point with independent-particle optics (4 atoms, 1,445 k-points, 34 bands, k·p interpolation between the k-points): 43 s on 4 vCPUs (AMD EPYC)."]}}